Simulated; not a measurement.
{"formula": "TlPbI3", "space_group": "Cmcm", "property": "the gap and the moments in a hybrid functional", "method": {"name": "a hybrid functional, starting from the crystal as relaxed in r²SCAN+rVV10", "program": "dft", "settings": {"hybrid": "r2SCANh"}, "run_in": "r²SCANh", "as_run": ["The DFT code calculated the crystal as relaxed in r²SCAN+rVV10, with no atom moved, in r²SCANh, which has 10% exact exchange at every range, with the rest of exchange and correlation from r²SCAN."], "in_general": "Bands and any moments are made self-consistent in the hybrid from the ground state's magnetic order, with atoms held and without spin–orbit coupling. The less a crystal screens, the more exact exchange it needs. In our tests against 125 nonmagnetic solids' measured gaps, HSE06 was mostly nearer where PBE0 gave under 5 eV, which averaged 0.5 too wide. PBE0 was nearer above. Beyond 6.5 eV both fell short. The DFT code gives the levels and the moments, and our own scripts find the band edges among them.", "caveats": ["Spin–orbit coupling, which is left out, may narrow this gap. In our tests on 186 insulators with lead, pooled over methods from PBE and r²SCAN to hybrids and G₀W₀, it took 0.3 eV off the gap in the median, and up to 1.4."]}, "notes": ["The DFT code calculated the crystal as relaxed in r²SCAN+rVV10, with no atom moved, in r²SCANh, which has 10% exact exchange at every range, with the rest of exchange and correlation from r²SCAN."], "structure": {"cell": {"a": 4.617, "b": 14.915, "c": 11.796}, "sites": [["Tl", "4c", 0, 0.2473, 0.25], ["Pb", "4a", 0, 0, 0], ["I", "4c", 0, 0.919, 0.25], ["I", "8f", 0, 0.356, 0.5583]], "relaxed_in": "r²SCAN+rVV10", "starting_structure": "a measured one from the Crystallography Open Database"}, "values": {"band_gap_by_r²SCANh_in_eV": 2.94}, "notes_on_the_results": {"notes": ["Band gap (r²SCANh): 2.94 eV, indirect, from a point near k = (0.21, 0, 0) to the zone-boundary point k = (0, 1, 0). The least direct gap is 2.96 eV, at the zone-boundary point k = (0, 1, 0). Spin–orbit coupling, which is left out, may narrow this gap. In our tests on 186 insulators with lead, pooled over methods from PBE and r²SCAN to hybrids and G₀W₀, it took 0.3 eV off the gap in the median, and up to 1.4. r²SCAN+rVV10's own gap is 2.44 eV, and direct. Here k is in the reciprocal axes of the conventional cell."]}, "run_times": {"this_calculation": ["r²SCANh single point with band energies (10 atoms, 24 k-points, bands at 5 k-points): 25 s on 16 vCPUs (AMD EPYC)."]}}